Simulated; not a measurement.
{"formula": "CsSbS6", "space_group": "P2_1/c", "property": "dielectric response", "method": {"name": "r²SCAN perturbation theory for the field, and r²SCAN+rVV10 finite displacements for the vibrations, at 0 K", "program": "dft", "known_error": "In our tests against measurements, in r²SCAN, electronic permittivities of main-group and closed-shell compounds were typically 4% too high (65 crystals), and static ones under 20 were 4% off (85, mostly measured at room temperature)."}, "notes": ["The indices and the reflectance, at normal incidence, hold well below the gap and above the vibrations, and the polarisability is by Clausius and Mossotti's relation. A single permittivity is a mean over directions, and the single index and the reflectance follow from the mean electronic permittivity. The principal indices are listed lowest first, and the birefringence is their spread.", "Tensors have x along a and y in the plane of a and b, and a Born tensor is that of the atom at its site's listed position, with a row for each direction of the field. An element's sites are numbered in the structure's order.", "The listed frequencies are harmonic, at Γ and transverse, with each degenerate set given once. Stability away from Γ wasn't calculated.", "The values leave out spin–orbit coupling.", "The remaining notes are on the crystal's structure and ground state.", "The gap in r²SCAN+rVV10 is typically 20 to 30% too narrow, by our tests."], "caution": "Some of these results are doubtful; see the notes after them.", "values": {"static_permittivity": 8.46, "electronic_permittivity": 5.15, "ionic_permittivity": 3.31, "refractive_index": 2.27, "principal_refractive_indices": [2.096, 2.301, 2.4], "birefringence": 0.304, "reflectance_below_the_gap": 0.151, "electronic_polarisability_Å3_per_formula_unit": 31.6, "static_permittivity_tensor": [[7.94, 0, 0.09], [0, 7.06, 0], [0.09, 0, 10.4]], "electronic_permittivity_tensor": [[5.6, 0, -0.22], [0, 4.39, 0], [-0.22, 0, 5.46]], "born_charges_e": [{"site": "Cs", "mean": 1.43, "tensor": [[1.41, -0.15, -0.06], [-0.07, 1.38, 0.03], [-0.07, 0.41, 1.52]]}, {"site": "Sb", "mean": 2.94, "tensor": [[2.91, 0.52, 0.7], [0.64, 1.8, -1.02], [-0.09, -0.44, 4.11]]}, {"site": "S1", "mean": 0.0, "tensor": [[0.06, -0.9, 0.37], [-0.44, 0.45, -0.14], [0.57, -0.18, -0.49]]}, {"site": "S2", "mean": -1.36, "tensor": [[-2.31, 0.24, 0.11], [0.48, -0.97, -0.08], [0.15, -0.41, -0.81]]}, {"site": "S3", "mean": 0.25, "tensor": [[-0.53, -0.32, 0.07], [-0.01, 0.55, 0.48], [-0.05, 0.63, 0.74]]}, {"site": "S4", "mean": -0.16, "tensor": [[0.31, -0.11, -0.37], [-0.23, -0.32, -0.27], [-0.45, -0.07, -0.46]]}, {"site": "S5", "mean": -1.29, "tensor": [[-0.93, 0.67, -0.58], [0.08, -0.86, 0.56], [0.12, -0.41, -2.07]]}, {"site": "S6", "mean": -1.83, "tensor": [[-0.92, 0.36, -0.24], [0.02, -2.02, -0.47], [-0.19, -0.53, -2.55]]}], "infrared_active_frequencies_cm-1": [19, 32, 38, 46, 51, 56, 56, 63, 67, 69, 72, 74, 79, 86, 90, 100, 102, 106, 114, 124, 127, 143, 147, 194, 195, 197, 199, 229, 231, 243, 247, 259, 260, 273, 274, 360, 369, 392, 392, 443, 445, 471, 472, 483, 485], "permittivity_that_each_adds": [0.24, 0.01, 0.03, 0.24, 0.0, 0.18, 0.0, 0.06, 0.0, 0.32, 0.16, 0.07, 0.04, 0.01, 0.01, 0.17, 0.02, 0.15, 0.0, 0.04, 0.28, 0.06, 0.19, 0.01, 0.05, 0.27, 0.01, 0.01, 0.08, 0.19, 0.01, 0.01, 0.03, 0.21, 0.01, 0.08, 0.0, 0.0, 0.0, 0.01, 0.0, 0.0, 0.01, 0.02, 0.02], "other_optical_frequencies_cm-1": [29, 34, 36, 37, 43, 49, 52, 54, 58, 59, 71, 72, 72, 78, 79, 85, 102, 103, 107, 111, 119, 122, 127, 127, 152, 156, 181, 185, 199, 201, 226, 228, 255, 256, 270, 271, 274, 274, 359, 360, 392, 392, 443, 445, 472, 472, 484, 487], "highest_polar_longitudinal_frequency_cm-1": 487}, "structure": {"cell": {"a": 5.891, "b": 14.326, "c": 11.452, "beta": 109.07}, "sites": [["Cs", "4e", 0.2333, 0.0899, 0.3132], ["Sb", "4e", 0.4144, 0.0964, 0.8847], ["S", "4e", 0.0832, 0.1906, 0.572], ["S", "4e", 0.16, 0.615, 0.6191], ["S", "4e", 0.2268, 0.7269, 0.7381], ["S", "4e", 0.2576, 0.681, 0.9145], ["S", "4e", 0.2465, 0.0654, 0.6348], ["S", "4e", 0.3796, 0.5706, 0.3756]], "relaxed_in": "r²SCAN+rVV10", "starting_structure": "a calculated one from the Materials Project"}, "ground_state": {"method": "r²SCAN+rVV10", "program": "dft", "energy_above_hull_meV_per_atom": 0, "magnetic_order": "none"}, "notes_on_the_results": {"notes": ["Of the 3.31 that the ions add to the mean permittivity, 0.32 comes from the vibration at 69 cm⁻¹ (kinetic energy 55% Cs and 38% S), 0.28 from that at 127 cm⁻¹ (86% S and 11% Sb) and 0.27 from that at 197 cm⁻¹ (92% S). The lowest vibration that adds 0.1 or more is at 19 cm⁻¹ (38% S, 38% Cs and 24% Sb), and adds 0.24. The polar vibrations' mean frequency, weighted by what each adds and taken over inverse squares, is 55 cm⁻¹.", "The lowest optical vibration's kinetic energy is 38% S, 38% Cs and 24% Sb, and the highest one's 100% S.", "The lowest frequency is too near zero to tell whether the crystal would distort, since for such a vibration a real one under 20 cm⁻¹ can't be told from an imaginary one.", "The structure's symmetry forbids piezoelectricity."]}, "run_times": {"this_property": ["r²SCAN+rVV10 finite-difference Γ-point phonons with their ground state (32 atoms, 16 k-points): 8.5 min on 16 vCPUs (Intel Xeon).", "r²SCAN DFPT permittivity and Born charges with their ground state (32 atoms, 16 k-points, further k-points of its own for the field's response): 3.0 min on 16 vCPUs (Intel Xeon).", "Together these used 3.1 vCPU-hours."]}}